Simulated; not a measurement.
{"formula": "Bi2Te3", "space_group": "C2/m", "property": "point defect", "of": {"defect": "interstitial Te"}, "method": {"name": "r²SCAN+rVV10 supercell at one k-point, searched from several starting structures in PBEsol, corrected for its size, and set against HSE06's band edges", "program": "VASP 6.6.1, with our DFT code for the band edges and the permittivity, and pydefect 0.10.1 for the correction", "known_error": "This sort of defect wasn't checked systematically, but donors' levels deeper than 0.1 eV were 0.4 eV from measured ones on average, and anion vacancies' 0.6 eV; formation energies were 0.5 eV off for Schottky and Frenkel pairs, nearly all in halides, and a like calculation of neutral oxygen vacancies was 0.8 eV off."}, "notes": ["Charges from 0 to −2 were calculated, in a supercell of 50 atoms whose images lie 10.2 Å apart. There, at one mean-value k-point, away from Γ, VASP relaxed twelve defect structures with PBEsol, and then, with r²SCAN+rVV10, the best at each charge that the defect held. A relaxation stops, often at its first step in the second functional, once it is predicted to gain under 4 meV more in the first or 8 meV in the second, and that gain is counted. One that runs out of steps may have up to 50 meV left. The size correction (after Kumagai and Oba) uses a static permittivity of 20 to 104 by axis, from our DFT code's perturbation theory with r²SCAN. That functional gives this crystal a direct gap of only 0.52 eV, so the permittivity is a rough one, from a coarse k-mesh that avoids the points of high symmetry.", "Only its likeliest places were calculated, so a lower one may have been missed. Only the nearest neighbours are listed, so longer bonds may be left out.", "The remaining notes are on the crystal's structure and ground state.", "Without spin–orbit coupling, the gap in r²SCAN+rVV10 of a compound of Pb, Bi or Po can be far wider than the real one, as it is in PbTe and Bi₂Te₃.", "With spin–orbit coupling a gap in r²SCAN+rVV10 is usually too narrow, so it needn't be nearer the real one than the gap without."], "caution": "Some of these results are doubtful; see the notes after them.", "structure": {"cell": {"a": 15.743, "b": 4.322, "c": 10.221, "beta": 94.42}, "sites": [["Bi", "4i", 0.0225, 0, 0.2891], ["Bi", "4i", 0.2319, 0, 0.6937], ["Te", "4i", 0.1737, 0, 0.1364], ["Te", "4i", 0.3641, 0, 0.5049], ["Te", "4i", 0.4288, 0, 0.1387]], "relaxed_in": "r²SCAN+rVV10", "starting_structure": "a calculated one from the Materials Cloud three-dimensional crystals database, as copied in the data set Massive Atomic Diversity"}, "values": {"host_band_gap_eV": 0.54, "stable_charges": [0], "further_charges_may_be_stable": true, "transition_levels": [], "formation_energy_with_fermi_level_at_valence_band_top_eV": {"0": 1.17, "-1": 2.0, "-2": 2.42}, "formation_energy_with_fermi_level_in_mid_gap_eV": 1.17, "growth_for_these_energies": {"favours_the_defect": "most", "chemical_potentials_from_elements_at_0_K_eV": {"Te": -0.02}, "in_equilibrium_with": ["the phases into which the crystal would decompose, in its place", "solid BiTe₂ (structure by analogy)"]}}, "ground_state": {"method": "r²SCAN+rVV10", "program": "our DFT code", "energy_above_hull_meV_per_atom": 66, "magnetic_order": "none"}, "notes_on_the_results": {"notes": ["Aligned by the mean electrostatic potential, HSE06's valence-band top lies 0.17 eV below r²SCAN+rVV10's, and its conduction-band bottom 0.04 eV above r²SCAN+rVV10's, whose gap is 0.33 eV with the supercell's settings. Spin–orbit coupling is left out, and may narrow that gap by up to about 1 eV. Unless it is said below, a deep level stays put while those edges move, so its depth changes by that edge's shift.", "The defect is neutral at every Fermi level, with no level in the gap. No negative state was found to be stable in the gap (though the crossing (0/−2) lies only 0.09 eV inside the conduction band).", "At a charge of 0, it has 3 Te at 2.76 to 3.23 Å and 1 Bi at 2.94 Å, and one Te atom has moved 1.2 Å away from it.", "At a charge of −2 it or the atoms near it can rearrange, but the best such structure that was found misses being stable by 0.18 eV where it comes nearest: it has 3 Bi at 2.84 to 3.32 Å and 2 Te at 3.40 Å, and one Bi atom has moved 1.9 Å away from it.", "These energies put the crystal 5 meV per atom above its competing phases of other formulas, which is within the functional's error, so it is taken as level with them, which narrows the chemical potentials' range or fixes them. From its element at 0 K, whatever else that would form, it costs 0.02 eV less.", "At a charge of 0 and −2 at least one starting structure didn't settle, or rearranged the whole cell, and is left out. No run was made at a positive charge, since the search stops where PBEsol shows no level of the defect's own for more holes, so such a state isn't ruled out.", "The remaining notes are on the crystal's structure and ground state.", "The crystal lies 66 meV per atom above another structure of this formula, a measured one (COD 9012064) in space group R-3m."]}, "run_times": {"this_property": ["Our DFT code, r²SCAN single point, 2 runs (10 atoms): 9 s (36 k-points) and 16 s (120 k-points) on 4 vCPUs (AMD EPYC).", "Our DFT code, r²SCAN single point with band energies, 3 runs (10 atoms, 81 k-points): from 9 s (bands at 47 k-points) to 14 s (bands at 132 k-points) on 16 vCPUs, summing to 35 s.", "Our DFT code, r²SCAN single point with band energies, 2 runs (10 atoms): 14 s (60 k-points, bands at 4 k-points) and 16 s (81 k-points, bands at 20 k-points) on 4 vCPUs (AMD EPYC).", "Our DFT code, HSE06 single point with band energies (10 atoms, 60 k-points, bands at 8 k-points): 5.0 min on 16 vCPUs (Intel Xeon).", "Our DFT code, r²SCAN DFPT permittivity and Born charges with their ground state (10 atoms, 30 k-points): 2.4 min on 16 vCPUs (AMD EPYC).", "Our DFT code, r²SCAN DFPT Γ-point phonons with their ground state (10 atoms, 30 k-points): 7.5 min on 16 vCPUs (AMD EPYC).", "pydefect, finite-size charge corrections, 7 runs: 3 s each on 4 vCPUs (AMD EPYC), summing to 21 s.", "Its runs, timed or not, include those on the perfect crystal, and any on an element, but not those behind its hull of competing phases."]}}